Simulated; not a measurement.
{"step": "MoO2Br2* → MoO2Br* + Br*", "covered_by": "CH3*, 8 in the cell, or 6.5 a nm²", "face": "tetragonal MoSi₂(112)", "about": "Part of a network of reactions for the thermal atomic layer deposition of MoSi2 on itself. The slab was cut from the crystal at rev-vdW-DF2's lattice (a = 3.215, c = 7.867 Å), and is 8.3 Å thick, with its lowest 57% of atoms held and Si outermost. In rev-vdW-DF2 it had the lowest surface energy of 19 endings of 9 low-index faces that aren't polar, each in its smallest cell, at chemical potentials midway between those of the film's equilibria with its two neighbouring solids. In rev-vdW-DF2's tests of this slab with Cl, CO and an adatom, a finer k-mesh than the energies' moved an energy of adsorption by up to 0.02 eV (1.8%), a wider cell (where the site was the same) by 0.03 eV (2.3%), and more held layers by 0.09 eV (7.4%), where the percentages are of those energies' mean size. Its outer atoms shift off their symmetric places, in patterns that lie within 0.02 eV a cell of one another. The film is taken to be this form of the crystal, though it may grow in another, or be amorphous.", "method": "Plane-wave PAW DFT in our DFT code. rev-vdW-DF2 made the structures and vibrations, from starts that learned potentials proposed, and r²SCAN+rVV10, optB88-vdW and RPBE are single points on those structures. optB88-vdW is close kin to rev-vdW-DF2, so their agreement shows little. RPBE has no dispersion, so it binds large fragments too weakly, to the slab and to each other. A star marks what is adsorbed. Energies are electronic, with no zero-point energy unless they say so. PET-MAD ran with D3 dispersion. The slab is Mo24Si60, with its lowest 48 atoms held, in a cell of 1.24 nm² by 25 Å, with a dipole correction. Its k-mesh is 2×2 shifted for structures and 3×3 for energies, which are extrapolated from a Gaussian smearing of 0.2 eV. Each energy had a search for lower electronic states. rev-vdW-DF2's also tested for a magnet, and the other methods have spin only where it found one. In a bond or a structure the slab's atoms are marked (s) and the layer's (l), and z is from the slab's highest atom under the layer alone. Atoms count as bonded within 1.22 times the sum of their covalent radii plus 0.1 Å, and hollows of different stacking aren't told apart. Wavenumbers are with the slab held still, so by the reduced mass the stretch of a bond to one of its atoms is too low, by up to about half where that atom is much the lighter. The layer is held still too, so the stretch of a heavy atom's bond to one of its light atoms can be several times too low. The layer's copies are spectators, and whatever the equation names is added to them. Every structure has that same count, which stay whole on the slab but are arranged anew, and its energy is taken against the layer alone, as its own search arranged it, which needn't be the lowest way. What is added can squeeze the spectators into the rest of a small cell, which can cost more than on a wide face at this coverage. Only a metal atom that is added, bare or in a complex, may bond to spectators, and not if one of its ligands is their like. Any other bond to one counts as another species, and so as another step. Whether such a layer would form, or last at a process's temperature, isn't tested here. Each reactant and product is at its lowest found, in a cell of its own with the whole layer. But MoO2Br2* was sought by landing the free molecule, so a lower form may lie behind a barrier. A path may pass through such a form, and the values still count from the given one.", "the_layer_alone_in_rev-vdW-DF2": {"copies_by_their_bonds": {"C to 1 Si": 7, "C to 1 Mo and 1 Si; H to 1 Mo": 1}, "it_rebuilds_the_face": "It moves atoms of the slab by up to about 1.2 Å."}, "search": "The learned potential PET-MAD began 18 scans and 40 guesses with the bonds half made, tried tops in 96 further arrangements of the spectators, and refined the lowest. DFT tried 1 of its lowest paths, and a lower one may exist. Moves between sites, of the spectators too, are taken to be faster than the step.", "known_errors": ["Against 15 barriers of small molecules on Ru, Rh, Ir and NiAl, derived from measurements (three are those of functionals that match molecular beams, one of them RPBE), the mean absolute error was 0.41 eV (46% of the mean size) in rev-vdW-DF2, 0.50 (55%) in r²SCAN+rVV10, 0.35 (39%) in optB88-vdW and 0.16 (18%) in RPBE. On average rev-vdW-DF2 put the 7 from the gas 0.56 eV (77%) too low, the 5 splittings on the surface 0.29 eV (31%) too low and the 3 recombinations 0.28 eV (22%) too high. In rev-vdW-DF2, 29 differences between them of over 0.2 eV (0.87 on average) were 58% off, and 86% had the right sign. So rev-vdW-DF2 missed our pass mark (0.2 eV and 25%, with differences under 50% off and 85% right in sign). RPBE met it. Trends between faces are barely tested. No measured case had a halogen, a precursor or a large ligand, or was on Mo or a silicide.", "In all 26 whole reactions that were checked against tabulated enthalpies (of metal halides, carbonyls and RuO₄), all four methods put the way from the gaseous precursor to the film too far uphill, by a mean 1.6 to 1.9 eV a molecule (47% to 57% of the mean size). Their spread doesn't show this error, and how it's shared among the steps is unknown.", "That check is of clean faces. Among spectators only two values were checked, water's binding among O on Ru and CO's barrier to burning among O on Rh (with 0.44 of a layer, against the measured 0.5), and the mean absolute error was 0.18 eV (20% of the mean size) in rev-vdW-DF2, 0.33 (37%) in r²SCAN+rVV10, 0.18 (21%) in optB88-vdW and 0.27 (30%) in RPBE. These are too few for a pass.", "A lower arrangement may exist. A fragment that is no step's reactant has seldom had such a start.", "Of 161 random states and tops on covered faces, a search twice as long from another seed found one lower by over 0.1 eV for 29 (18%), by 1.12 eV at most, and only a higher one for 25. It found one for 1 of the 2 that had none.", "In 14 random cases with no spin in the narrower cells, VASP's r²SCAN+rVV10 gave the saddles' heights over their two ends within 0.008 eV of this program's on average (1.0% of their mean size), and 0.04 eV at worst."], "outcome": "The top is a saddle that was converged on DFT's forces, with a negative curvature along its mode. DFT relaxations from its two sides gave the structures before and after it. Those could stop at 0.05 eV/Å, so either may be a shelf and no true minimum.", "top_above_the_reactants_eV": {"covered": {"rev-vdW-DF2": 0.44, "r²SCAN+rVV10": 0.47, "optB88-vdW": 0.38, "RPBE": 0.41, "range": "0.09 eV, 21% of their mean size (0.09 eV without RPBE)"}, "clean": {"rev-vdW-DF2": 0.11, "r²SCAN+rVV10": -0.08, "optB88-vdW": 0.15, "RPBE": 0.11}}, "top_above_the_free_molecule_eV": {"covered": {"rev-vdW-DF2": -1.07, "r²SCAN+rVV10": -1.39, "optB88-vdW": -1.29, "RPBE": 1.67, "range": "3.06 eV, 226% of their mean size (0.32 eV without RPBE)", "signs": "differ, but only by RPBE's"}, "clean": {"rev-vdW-DF2": -2.93, "r²SCAN+rVV10": -3.42, "optB88-vdW": -2.95, "RPBE": -1.32}}, "rise_of_the_top_from_the_clean_face_eV": {"rev-vdW-DF2": 1.87, "r²SCAN+rVV10": 2.02, "optB88-vdW": 1.66, "RPBE": 2.99, "range": "1.33 eV, 62% of their mean size (0.36 eV without RPBE)", "signs": "agree"}, "entrance": {"about": "A rough estimate of what it costs to get through the layer. PET-MAD pressed the molecule through the layer onto the slab and lifted it off in several ways, and DFT relaxed only the highest point of the lowest one or two, with the height of its centre held and springs that keep its bonds from stretching far, which can raise it. A point whose layer then moved by over 0.8 Å is passed over, so the easiest way in may be lower. It lay 1.8 Å from the slab. That is no saddle, it includes any rearranging of the layer, and the factor has no entropy. In rev-vdW-DF2 it takes 1.4 eV/Å to hold it there, so it's on a steep slope, and the top lies elsewhere. The layer moved by up to 0.4 Å in that relaxation, so a point further in may lie higher.", "above_the_free_molecule_eV": {"rev-vdW-DF2": 0.26, "r²SCAN+rVV10": -0.08, "optB88-vdW": 0.08, "RPBE": 1.98, "range": "2.06 eV, 343% of their mean size (0.34 eV without RPBE)", "signs": "differ"}, "°C": [200, 300, 400], "log10_Boltzmann_factor": {"rev-vdW-DF2": [-2.8, -2.3, -2.0], "r²SCAN+rVV10": [0.0, 0.0, 0.0], "optB88-vdW": [-0.8, -0.7, -0.6], "RPBE": [-21.1, -17.4, -14.8], "range": [21.1, 17.4, 14.8], "range_without_RPBE": [2.8, 2.3, 2.0]}}, "rates": {"about": "By transition-state theory, at kT/h over the highest in free energy of the top and the two sides, with no tunnelling, diffusion or count of equivalent paths. Where two fragments meet, a constant is per site, and is to be multiplied by both coverages. The adsorbate's atoms vibrate harmonically on a rigid slab, with imaginary modes and those under 50 cm⁻¹ raised to that, which understates the entropy of what is loosely bound. They leave out the layer's own vibrations and the entropy of its arrangements. The products apart have no energy here, so no rise to them is counted.", "°C": [200, 300, 400], "forward": {"rev-vdW-DF2_zero_point_change_to_the_top_eV": -0.01, "rev-vdW-DF2_prefactor_over_the_top_at_300_°C_per_s": "3.6e+12", "log10_rate_constant_per_s": {"rev-vdW-DF2": [8.0, 8.8, 9.4], "r²SCAN+rVV10": [7.7, 8.5, 9.1], "optB88-vdW": [8.6, 9.3, 9.8], "RPBE": [8.3, 9.1, 9.6], "range": [0.9, 0.8, 0.7], "range_without_RPBE": [0.9, 0.8, 0.7]}}, "from_the_gas": {"about": "Of an ideal gas that is trapped at every collision, and then either leaves or takes this step, on 15 sites a nm². It assumes a free way to where the path begins, which may be a ready hole in the layer, so the real chance may be orders of magnitude lower, as by the entrance's factor.", "collisions_per_site_and_s_at_10_Pa": [4800.0, 4300.0, 4000.0], "log10_chance_per_collision_if_the_way_in_is_free": {"rev-vdW-DF2": [0.0, 0.0, 0.0], "r²SCAN+rVV10": [0.0, 0.0, 0.0], "optB88-vdW": [0.0, 0.0, 0.0], "RPBE": [-24.8, -21.5, -19.1], "range": [24.8, 21.5, 19.1], "range_without_RPBE": [0.0, 0.0, 0.0]}}}, "in_rev-vdW-DF2": {"apart": {"MoO2Br2*": "Mo to 2 Mo and 5 Si; Br to 1 Si; O to 1 Mo and 2 Si; O to 2 Si"}, "along_the_path": {"before": {"eV_against_the_top_on_the_structures_mesh": -0.33, "parting_Mo1–Br3_Å": 2.91, "bonded": "Mo to 2 Mo and 5 Si; Br to 1 Si; O to 1 Mo and 2 Si; O to 2 Si"}, "top": {"eV_against_the_top_on_the_structures_mesh": 0.0, "parting_Mo1–Br3_Å": 3.78, "bonded": "Mo to 2 Mo and 5 Si; Br to 1 Si; O to 2 Si (×2)"}, "after": {"eV_against_the_top_on_the_structures_mesh": -0.17, "parting_Mo1–Br3_Å": 4.07, "bonded": "Mo to 2 Mo and 5 Si; Br to 1 Si; O to 2 Si (×2)"}}, "at_the_top": {"bonds_to_the_slab_Å": {"Mo1–Si(s)": [2.5, 2.6, 2.7, 3.0, 3.15], "Mo1–Mo(s)": [2.67, 3.11], "Br3–Si(s)": [2.33], "O4–Si(s)": [1.7, 1.78], "O5–Si(s)": [1.74, 1.8]}, "own_bonds_Å": {"Mo1–Br2": 2.5, "Mo1–O4": 2.27, "Mo1–O5": 2.13}, "bader_charge_e": -3.38, "bader_charges_e": {"Mo1": 0.84, "Br2": -0.48, "Br3": -0.62, "O4": -1.57, "O5": -1.55}, "work_function_eV": {"the_layer_alone": 4.03, "with_it": 4.76}, "wavenumbers_cm-1": "43 50 74 85 97 126 159 168 247 288 405 422 465 578 640", "to_the_nearest_spectators_Å": ["O4–H(l) 2.50", "O4–C(l) 2.66", "O5–H(l) 2.78"], "structure_Å": "Mo1 0.00 0.00 0.18; Br2 0.09 0.30 2.66; Br3 0.59 -3.25 2.03; O4 1.83 1.34 0.22; O5 -1.99 -0.73 0.44; Si(s) -0.59 -0.16 -2.24; Mo(s) 1.81 -0.98 -1.52; Mo(s) -1.36 2.19 -1.56; Si(s) 1.00 2.24 -0.97; Si(s) -2.30 -1.93 -0.78; Si(s) 0.24 -2.56 -0.17; Si(s) -2.89 0.76 -0.01; Si(s) 3.54 0.85 0.02; H(l) 2.84 3.21 1.54; C(l) 3.64 0.22 1.81; H(l) -3.17 -2.61 2.12"}}, "notes": ["Where a top lies below the reactants or the products, the barrier is only the rise to the higher of those.", "In RPBE the reactant lies above the free molecule at this structure, so barriers and rates from that state mean little there."], "doubts": ["Some of these results are doubtful; see the notes after them."], "notes_on_the_results": {"doubts": ["MoO2Br2*, with the layer, moves an atom of the slab by about 1.19 Å, so it doesn't simply lie on the face as that was cut.", "On PET-MAD 15 of 112 starts of MoO2Br2* broke up, so it may split where it reaches the slab, as most of those starts put it in a ready hole in the layer. Its state is only the lowest that stayed whole.", "In rev-vdW-DF2 3 of 5 starts of MoO2Br2* on the clean face didn't stay as they were. The lowest of those became MoO2* + 2 Br*, 1.08 eV below the given state, which may be short-lived.", "On a rigid slab the saddle has no imaginary mode, so its lowest one is left out of the rates.", "The top, with the layer, moves an atom of the slab by about 1.36 Å, so it doesn't simply lie on the face as that was cut."]}, "run_times": ["a search for a fragment's layers with the learned potential PET-MAD (156 atoms): 6,639 s on 16 vCPUs (AMD EPYC).", "anneals by molecular dynamics, and relaxations with a learned potential, and not DFT (116 atoms): 93 s on one shared H100.", "relaxations with a learned potential, and not DFT (116 atoms): 1 s on one shared H100.", "rev-vdW-DF2 relaxation of a slab in our DFT code, 5 runs (116 atoms): 142 to 281 s each on 16 vCPUs (AMD EPYC).", "rev-vdW-DF2 single point on a slab in our DFT code, with a search for lower electronic states, 3 runs (116 to 121 atoms): 53 to 306 s each on 16 vCPUs (AMD EPYC, Intel Xeon).", "a search for a fragment's poses with the learned potential PET-MAD (89 atoms): 1,101 s on 16 vCPUs (AMD EPYC).", "a search for a step's saddles with the learned potential PET-MAD, 2 runs (89 to 121 atoms): 1,097 to 2,806 s each on 16 vCPUs (AMD EPYC).", "a search for a fragment's poses among spectators with the learned potential PET-MAD (121 atoms): 2,411 s on 16 vCPUs (AMD EPYC).", "rev-vdW-DF2 search for a saddle and its ends in our DFT code, with the learned potential PET-MAD choosing the steps (121 atoms): 666 s on 16 vCPUs (Intel Xeon).", "r²SCAN+rVV10 single point on a slab in our DFT code, with a search for lower electronic states, 2 runs (116 to 121 atoms): 119 to 146 s each on 16 vCPUs (AMD EPYC).", "optB88-vdW single point on a slab in our DFT code, with a search for lower electronic states, 2 runs (116 to 121 atoms): 45 to 69 s each on 16 vCPUs (AMD EPYC).", "RPBE single point on a slab in our DFT code, with a search for lower electronic states, 2 runs (116 to 121 atoms): 39 to 95 s each on 16 vCPUs (AMD EPYC, Intel Xeon).", "rev-vdW-DF2 force constants of an adsorbate by finite differences in our DFT code (121 atoms): 332 s on 16 vCPUs (AMD EPYC)."]}